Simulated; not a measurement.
{"formula": "CaV2O4", "space_group": "P2_1/c", "property": "core-level binding energy in X-ray photoemission", "of": {"line": "O 1s"}, "method": {"name": "HSE06 without the valence electrons' spin–orbit coupling, with a core electron taken out of one atom in a supercell of 112 atoms, and the valence electrons relaxed (ΔSCF)", "program": "dft", "known_error": "In our tests without moments, this calculation in HSE06 missed 25 measured lines of B to Ti by 0.45 eV on average, mostly on the low side."}, "notes": ["The spins were started in the crystal's antiferromagnetic order, but without its U.", "Counted from the valence band's top, an energy tells as much of that top as of the atom's charge, and a spectrum that is counted from the Fermi level would lie higher.", "The sites of O are numbered as the structure lists them, and a value without a site is the mean over its atoms.", "The energies are the calculation's own, with no measured line to set their scale. In the supercell, the DFT code's search for a lower state of the electrons was off. Satellites, vibrations and surfaces are left out.", "The remaining notes are on the crystal's structure and ground state.", "In our tests on oxides, the gap in r²SCAN with a U missed measured ones by 0.5 eV on average, and was about as often too wide as too narrow.", "r²SCAN+U can choose the wrong magnetic order, or give one to a crystal that really has none.", "With a U, an order of the d orbitals can distort a crystal far more than it really does."], "values": {"binding_energy_from_the_valence_band_top_eV": 528.26, "binding_energy_from_the_valence_band_top_by_site_eV": {"O1": 528.18, "O2": 528.23, "O3": 528.26, "O4": 528.36}, "counted_from": "the valence band's top"}, "structure": {"cell": {"a": 3.022, "b": 10.664, "c": 9.205, "beta": 90.95}, "sites": [["Ca", "4e", 0.2388, 0.154, 0.2455], ["V", "4e", 0.2512, 0.1124, 0.5673], ["V", "4e", 0.2543, 0.6042, 0.5803], ["O", "4e", 0.223, 0.2185, 0.9788], ["O", "4e", 0.2495, 0.5722, 0.0807], ["O", "4e", 0.2604, 0.5254, 0.3821], ["O", "4e", 0.2699, 0.6632, 0.7897]], "relaxed_in": "r²SCAN+U (U = 1 eV on V)", "starting_structure": "a measured one from the Crystallography Open Database"}, "ground_state": {"method": "r²SCAN+U", "program": "dft", "energy_above_hull_meV_per_atom": 0, "magnetic_order": "antiferromagnetic"}, "notes_on_the_results": {"notes": ["The same calculation in plain r²SCAN gives a mean of 530.12 eV. Part of that difference is the core's own, and alike in all of the element's crystals.", "The hole leaves the supercell charged. The DFT code adds 0.33 eV for its periodic images, with the electrons' permittivity of 5.6 to 6.3 that it gives in PBEsol+U.", "The remaining notes are on the crystal's structure and ground state.", "The crystal's relaxation began in space group Pnma with 28 atoms in the primitive cell, and didn't keep that symmetry."]}, "run_times": {"this_property": ["HSE06 single point (56 atoms, 12 k-points, spin-polarised): 47 min on 16 vCPUs (AMD EPYC).", "PBEsol+U DFPT permittivity and Born charges with their ground state (56 atoms, 45 k-points, 96-point k-mesh for the field's response in a reduced basis, spin-polarised): 15 min on 32 vCPUs (AMD EPYC).", "pydefect, image-charge correction: 1 s on 4 vCPUs (AMD EPYC).", "HSE06 ΔSCF core-level binding energy from a ground state and a core-hole run, 4 runs (112 atoms, 6 k-points, spin-polarised): 4.0 to 4.2 h each on 32 vCPUs (Intel Xeon), summing to 16 h.", "r²SCAN+U single point (56 atoms, 12 k-points, spin-polarised): 18 s on 16 vCPUs (AMD EPYC).", "r²SCAN single point (56 atoms, 12 k-points, spin-polarised): 50 s on 16 vCPUs (AMD EPYC).", "r²SCAN ΔSCF core-level binding energy from a ground state and a core-hole run, 4 runs (112 atoms, 6 k-points, spin-polarised): 7.0 to 11 min each on 16 vCPUs (AMD EPYC), summing to 34 min.", "Together these used 555 vCPU-hours."]}}